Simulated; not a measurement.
{"formula": "Li8TaNb7O24", "space_group": "R3", "property": "point defect", "of": {"defect": "Yb on Li's site", "site": ["Li", "3a", 0, 0, 0.4978]}, "method": {"name": "r²SCAN supercell at one k-point, searched from several starting structures in PBEsol, corrected for its size, and set against HSE06's band edges", "program": "VASP 6.6.1, with our DFT code for the band edges and the permittivity, and pydefect 0.10.1 for the correction", "known_error": "Levels of a 4f shell weren't checked against measurement, but in r²SCAN Eu's lay 1.1 and 2.9 eV nearer the valence band, in two crystals, than an empirical model of spectra puts them; formation energies were 0.5 eV off for Schottky and Frenkel pairs, nearly all in halides, and a like calculation of neutral oxygen vacancies was 0.8 eV off."}, "notes": ["The band edges are HSE06's, by our DFT code, 5.0 eV apart. Aligned by the mean electrostatic potential, HSE06's valence-band top lies 0.72 eV below r²SCAN's, and its conduction-band bottom 0.37 eV above r²SCAN's, whose gap is 3.95 eV with the supercell's settings. These values leave out spin–orbit coupling, which narrows the ground state's gap by 0.05 eV. Unless it is said below, a deep level stays put while those edges move, so its depth changes by that edge's shift.", "But for a few atoms, the crystal's cell is nearly 4 copies of a smaller one. The smaller cell's bands and phonon branches are folded into this one's zone, so a gap may be direct, or a state or mode lie at Γ, only by that folding.", "Only the nearest neighbours are listed, so longer bonds may be left out. An element's sites are numbered in the order in which the structure lists them.", "The remaining notes are on the crystal's structure and ground state.", "In a wide-gap oxide of Ti, V, Nb, Ta, Mo or W, the gap in r²SCAN is typically 0 to 15% below the measured edge of absorption, by our tests."], "caution": "Some of these results are doubtful; see the notes after them.", "structure": {"cell": {"a": 10.274, "c": 13.874}, "sites": [["Li", "3a", 0, 0, 0], ["Li", "3a", 0, 0, 0.4978], ["Li", "9b", 0.0001, 0.4999, 0.4984], ["Li", "9b", 0.1666, 0.8326, 0.3323], ["Ta", "3a", 0, 0, 0.7836], ["Nb", "3a", 0, 0, 0.2802], ["Nb", "9b", 0.0021, 0.5017, 0.281], ["Nb", "9b", 0.1666, 0.8334, 0.1135], ["O", "9b", 0.0222, 0.1717, 0.2171], ["O", "9b", 0.022, 0.3508, 0.7168], ["O", "9b", 0.0225, 0.6721, 0.2174], ["O", "9b", 0.0237, 0.8515, 0.7173], ["O", "9b", 0.1494, 0.4777, 0.217], ["O", "9b", 0.1497, 0.6719, 0.7173], ["O", "9b", 0.1616, 0.0185, 0.8834], ["O", "9b", 0.1615, 0.1445, 0.3839]], "relaxed_in": "r²SCAN", "starting_structure": "an ordered model of a disordered alloy, made by putting other elements into a structure from the Materials Project or the Crystallography Open Database and relaxing it with the learned potential PET-OMat"}, "values": {"stable_charges": null, "transition_levels": null, "formation_energy_with_fermi_level_at_valence_band_top_eV": null, "formation_energy_with_fermi_level_in_mid_gap_eV": null}, "ground_state": {"method": "r²SCAN", "program": "our DFT code", "energy_above_hull_meV_per_atom": 0, "magnetic_order": "none"}, "notes_on_the_results": {"notes": ["Charges from +2 to −1 were calculated, in a supercell of 80 atoms whose images lie 10.3 Å apart. There, at one mean-value k-point, away from Γ, VASP relaxed 40 defect structures with PBEsol, and then, with r²SCAN, the best at each charge that the defect held. A relaxation stops, often at its first step in the second functional, once it is predicted to gain under 4 meV more in the first or 8 meV in the second, and that gain is counted. One that runs out of steps may have up to 50 meV left. The size correction (after Kumagai and Oba) uses a static permittivity of 25 to 40 by axis. Each of three sites of Li had its own search through the charges. The numbers here are for the site Li2, on which the defect costs least in PBEsol at a charge of +1. Of the four sites that Li has, only three were calculated.", "The defect's levels aren't settled, since at a charge of −1 a run didn't finish or didn't settle.", "The study goes on without counting those runs of the defect, so none of the numbers below is settled. That leaves no calculated state at a charge of −1, though one there may be stable. It may lie far lower, so any formation energy below may be far too high, and any charge beyond those that were calculated is a guess. As the Fermi level rises through the gap, the defect's charge goes from +2 to +1, then 0. (+2/+1) lies 3.55 eV above the valence-band top and 1.48 eV below the conduction-band bottom. (+1/0) lies 4.58 eV above the valence-band top and 0.46 eV below the conduction-band bottom: its electron traps itself on a single Nb (one with 6 O neighbours). That comes from the closed shell's own orbital, counted from the band edge, which avoids the self-interaction that spreads such a carrier. This level moves with that edge, so HSE06's shift is no part of its depth. In our tests an electron that spreads this far over its neighbours came out up to 1 eV deeper than in HSE06, where that charge often wasn't stable.", "At a charge of +1, it has 6 O at 2.17 to 2.35 Å, where Li had 6 O at 2.05 to 2.23 Å. At a charge of +2, with one unpaired electron and 94% of the atoms' spin on one Yb, it has 6 O at 2.13 to 2.31 Å, where Li had 6 O at 2.05 to 2.23 Å. At a charge of 0 the defect has the trapped electron. 44% of its orbital is on one Nb, with 27% in all on three more Nb nearby. The first Nb's 6 bonds to O, of 1.88 to 2.14 Å, change by between −0.04 and +0.08 Å.", "Formation energy, not settled: −1.61 eV with the Fermi level in mid-gap (−6.65 eV at the valence-band top and 1.49 eV at the conduction-band bottom), under the conditions of growth that favour the defect most, with chemical potentials, counted from the elements at 0 K, of −3.80 eV for Yb and −1.74 eV for Li, in equilibrium with solid LiTaO₃ from the Materials Project, solid LiNbO₂ from the Materials Project and solid YbNbO₄ from the Materials Project. Where the energy is below zero, the defect would form until it had moved the Fermi level.", "At a charge of +1 the defect can capture a hole from the valence-band top, which frees 3.55 eV. Its luminescence isn't settled, since its levels aren't, so these numbers are only for information. The atoms then move, by 1.0 amu^½ Å in mass-weighted distance, and give 0.63 eV to phonons, so the emission peaks at 2.93 eV. Of that relaxation, 0.38 eV is the correction for the cell's size, mostly for the ions' polarisation beyond it. The motion and its forces are only those within the cell. By the forces that set off that motion, the phonons' mean energy is 74 meV, and so the Huang–Rhys factor is 8.5. That makes the band 0.51 eV wide at half its height in the cold, and 0.54 eV at 300 K. The two states' parabolas cross 3.4 eV up, which is the classical barrier to capture without light. Any error in HSE06's gap passes into these energies.", "At a charge of −1 at least one starting structure didn't settle, or rearranged the whole cell, and is left out. Where Yb has a partly filled d or f shell, its levels are less sure, since r²SCAN misplaces such a shell. Spin–orbit coupling is left out, though it is strong in the f shell of Yb. Not every starting structure settled in the search for a distortion that traps an electron at a charge of +1, so a lower state at a charge of 0 may have been missed.", "The levels on the other sites are only for information, and are from r²SCAN's energies, counted from HSE06's valence-band top. On Li4 it costs as much in mid-gap, and has (+2/+1) at 3.53 eV; (+1/0) at 4.73 eV, though that isn't settled. On Li4 the levels aren't settled, since at a charge of −1 a run didn't finish or didn't settle. On Li1 the levels aren't settled, since at a charge of +1 and −1 a run didn't finish or didn't settle. So a lower state on another site may have been missed."]}, "run_times": {"this_property": ["Our DFT code, HSE06 single point with band energies (40 atoms, 3×3×3 k-mesh, bands at 6 k-points): 4.4 min on 16 vCPUs (AMD EPYC).", "Our DFT code, r²SCAN single point with band energies (40 atoms, 54 k-points, bands at 4 k-points): 17 s on 16 vCPUs (AMD EPYC).", "Our DFT code, r²SCAN DFPT Γ-point phonons, permittivity and Born charges with their ground state (40 atoms, 3×3×3 k-mesh, further k-points of its own for the field's response): 2.0 min on 16 vCPUs (AMD EPYC).", "pydefect, finite-size charge corrections, 29 runs: 1 to 3 s each on 4 vCPUs, summing to 65 s.", "Its runs, timed or not, include those on the perfect crystal, and any on an element, but not those behind its hull of competing phases."]}}